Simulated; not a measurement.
{"formula": "SrCaVF6", "space_group": "P-31c", "property": "electric field gradients and quadrupole couplings", "method": {"name": "r²SCAN+U (U = 1 eV on V)", "program": "dft", "known_error": "In our tests on 74 crystals, none a known magnet or with a U, 83 quadrupole couplings lay typically 10% from the measured ones, but small ones can be far off, and in four salts with nearly degenerate d orbitals Fe's Mössbauer splittings were mostly 1.6 to 3 times too large."}, "notes": ["The gradients are for atoms at rest. Vzz is the tensor's principal value of largest size. A coupling is the size of eQVzz/h, for the isotope's tabulated quadrupole moment Q (Stone, IAEA, INDC(NDS)-0833, 2021).", "The gradients are those of the magnetic state, whose order, uneven filling of the orbitals or slight distortion can give a site a gradient or an asymmetry that the structure's symmetry forbids. Where it makes a site's atoms differ, the largest is given. An NQR line leaves out the hyperfine field of that order, which would split it.", "The remaining notes are on the crystal's structure and ground state.", "In our tests on five chlorides and bromides, the gap in r²SCAN with a U was up to 1.5 eV too narrow. We have tested no fluoride, whose gap may be several eV too narrow.", "r²SCAN+U can choose the wrong magnetic order, or give one to a crystal that really has none."], "caution": "The crystal's structure or ground state is in some doubt; see the notes after the results.", "structure": {"cell": {"a": 5.668, "c": 10.229}, "sites": [["Sr", "2b", 0, 0, 0], ["Ca", "2c", "1/3", "2/3", 0.25], ["V", "2d", "2/3", "1/3", 0.25], ["F", "12i", 0.0212, 0.3603, 0.6385]], "relaxed_in": "r²SCAN+U (U = 1 eV on V)", "starting_structure": "a calculated one from the Alexandria database"}, "values": {"sites": {"Sr": {"Vzz_1e21_V_per_m2": -0.26, "asymmetry": 0.0, "isotope": "87Sr", "quadrupole_coupling_size_MHz": 1.9, "highest_NQR_line_MHz": 0.317}, "Ca": {"Vzz_1e21_V_per_m2": 2.22, "asymmetry": 0.0, "isotope": "43Ca", "quadrupole_coupling_size_MHz": 2.19, "highest_NQR_line_MHz": 0.47}, "V": {"Vzz_1e21_V_per_m2": 0.32, "asymmetry": 0.0, "Vzz_axis": "along c", "isotope": "51V", "quadrupole_coupling_size_MHz": 0.4, "highest_NQR_line_MHz": 0.086}, "F": {"Vzz_1e21_V_per_m2": 3.84, "asymmetry": 0.63}}}, "ground_state": {"method": "r²SCAN+U", "program": "dft", "energy_above_hull_meV_per_atom": 74, "magnetic_order": "ferromagnetic", "kind_of_order_is_decided_in_this_method": false}, "notes_on_the_results": {"notes": ["By Löwdin's projections, V's d orbitals hold 3.49 electrons, and dxy + dx²−y² − (dxz + dyz)/2 − dz² is −0.03, with z along the axis of Vzz. These counts move charge from anions to cations, so they compare only between sites with like neighbours, and to about 0.03 electron. A positive imbalance makes Vzz more positive, but uneven p orbitals, which aren't counted, often outweigh it.", "The remaining notes are on the crystal's structure and ground state.", "The magnetic order is undecided, since the lowest states are too close to rank with confidence.", "The gap depends on the order: in r²SCAN+U and on the same k-points, another state, with opposed spins and no net moment, has a gap that is 0.11 eV wider."]}, "run_times": {"this_property": ["r²SCAN+U single point with electric field gradients (18 atoms, 196 k-points, spin-polarised): 17 s on 16 vCPUs (AMD EPYC).", "r²SCAN+U single point (18 atoms, 196 k-points, spin-polarised): 23 s on 16 vCPUs (AMD EPYC).", "Together these used 11 vCPU-minutes."]}}